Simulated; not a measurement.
{"formula": "Sc5Au2Si2", "space_group": "Cmce", "property": "orbital make-up of the electronic states", "method": {"name": "r²SCAN, with Löwdin's projections of the states", "program": "our DFT code", "known_error": "In our tests on 61 crystals, our DFT code and VASP agreed within 0.05 eV on a centre and 1 point on a share nine times in ten, but another choice of orbitals often changes a share by 10 to 60% of itself, and typically moves a centre by 0.1 eV, or by 0.3 for an early metal's d and 0.7 for a metal's p."}, "notes": ["Our DFT code projects the states on free atoms' orbitals, made orthogonal by Löwdin's method, and our own script averages over energy, so counts and shares are approximate.", "A shell's centre is the mean energy of the middle 80% of its filled states, over all its element's atoms, and its marks are the means around their 10% and 90% points. Its count includes its share of the bonds, so a formally empty shell has one too.", "Energies are from the Fermi level, and states are counted down to −12 eV, or −17 for Sc 3d and Si 3p. A shell may have gaps between its marks, so its centre is a mean and needn't be a level. Weight in a distant band can pull a mark far out, and the centre too.", "Densities of states are of both spins, and are converged to about 5%, except beside narrow peaks and in dips. Those at the Fermi level are averaged over about 0.1 eV, so beside a steep edge they take in its tail.", "The rest of the states lies in shells that aren't named, such as most elements' outer s, or in no orbital, as between the atoms. Most metals' empty p shells aren't projected on, so their neighbours' counts and shares take in part of that weight.", "The d shell of Sc is wide enough to take in part of the neighbours' states, so its weight in the filled states and at the Fermi level can be too high.", "These states are calculated without spin–orbit coupling, which would split Au 5d."], "values": {"filled_shells": {"Sc 3d": {"electrons_per_atom": 1.9, "centre_eV": -1.9, "lower_mark_eV": -5.5, "upper_mark_eV": -0.2}, "Au 5d": {"electrons_per_atom": 9.6, "centre_eV": -5.09, "lower_mark_eV": -5.5, "upper_mark_eV": -4.4}, "Si 3p": {"electrons_per_atom": 3.4, "centre_eV": -2.72, "lower_mark_eV": -5.5, "upper_mark_eV": -1.1}}, "states_at_the_fermi_level_per_eV_per_atom": 0.69, "mean_states_per_eV_per_atom_in_ranges_from_the_fermi_level": {"−1.5 to 0 eV": 0.58, "−0.3 to 0 eV": 0.8, "0 to 0.3 eV": 0.63, "0 to 1.5 eV": 0.77}, "shares_at_the_fermi_level_percent": {"Sc 3d": 70, "Si 3p": 7, "Au 5d": 2, "the rest": 21}, "states_at_the_fermi_level_per_eV_per_atom_of_its_element": {"Sc 3d": 0.87, "Au 5d": 0.065, "Si 3p": 0.21}}, "structure": {"cell": {"a": 14.618, "b": 6.981, "c": 6.995}, "sites": [["Sc", "4a", 0, 0, 0], ["Sc", "16g", 0.1325, 0.1787, 0.327], ["Au", "8d", 0.2105, 0, 0], ["Si", "8f", 0, 0.1229, 0.6242]], "relaxed_in": "r²SCAN", "starting_structure": "a calculated one from the Alexandria database"}, "ground_state": {"method": "r²SCAN", "program": "our DFT code", "energy_above_hull_meV_per_atom": 24, "magnetic_order": "none"}, "notes_on_the_results": {"notes": ["Within 1.5 eV of the Fermi level the density of states, per eV and atom and averaged over about 0.1 eV, is highest (0.95) at +0.60 eV. Within 1.5 eV of the Fermi level it is lowest (0.25) at the lower end of that range."]}, "run_times": {"this_property": ["Our DFT code, r²SCAN single point with density of states (18 atoms, 180 k-points, 1,210-point k-mesh for the density of states): 53 s on 16 vCPUs (AMD EPYC)."]}}